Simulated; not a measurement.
{"formula": "YbB6", "space_group": "Pm-3m", "property": "relaxed structure and ground state", "method": {"name": "BLYP", "program": "dft", "in_general": "The crystal is relaxed with density functional theory in a plane-wave PAW code, using BLYP, a GGA functional, with spin. DFT starts from a learned potential's guess (PET-MAD or PET-OMat) where that lies near the starting structure, and from the starting structure too where the guess goes far. A few collinear magnetic orders are tried wherever a moment survives, and the relaxation keeps the starting symmetry unless such an order lowers it. All this is at 0 K, for perfectly ordered crystals, without zero-point energy, spin–orbit coupling, a Hubbard U or long-range dispersion forces."}, "notes": ["Yb's 4f electrons are in the valence. Functionals often place such levels poorly, and we haven't tested BLYP on them."], "values": {"volume_Å3_per_atom": 10.21, "density_g_per_cm3": 5.53, "formation_energy_eV_per_atom": -0.443, "band_gap_eV": 0.0, "magnetic_order": "none"}, "structure": {"cell": {"a": 4.15}, "sites": [["Yb", "1a", 0, 0, 0], ["B", "6f", 0.2009, 0.5, 0.5]], "relaxed_in": "BLYP", "starting_structure": "a calculated one from the Materials Project", "before_relaxation": {"space_group": "Pm-3m", "cell": {"a": 4.128}, "sites": [["Yb", "1a", 0, 0, 0], ["B", "6f", 0.2014, 0.5, 0.5]]}}, "notes_on_the_results": {"notes": ["Relaxed YbB₆: space group Pm-3m, 7 atoms in the primitive cell, 10.21 Å³ per atom, 5.53 g/cm³", "Neighbours: Yb has 24 B at 3.05 Å. B has 5 B (1 at 1.67 and 4 at 1.76 Å) and 4 Yb at 3.05 Å.", "Formation energy: −0.443 eV per atom, from fcc Yb (space group Fm-3m) and α-rhombohedral B (space group R-3m).", "Magnetism: no moments survive from a start with parallel spins.", "Band gap (BLYP): none, as the valence and conduction bands overlap, by at least 0.04 eV. The density of states at the Fermi level, averaged over about 0.1 eV, is 0.22 per eV per atom."]}, "run_times": {"this_calculation": ["BLYP single point, 5 runs (7 atoms): from 1 s (864 k-points) to 2 s (500 k-points, spin-polarised, light settings) on 4 vCPUs, summing to 8 s.", "BLYP relaxation (7 atoms, 256 k-points, 4 steps): 2 s on 4 vCPUs (AMD EPYC).", "BLYP single point with band energies, 4 runs (7 atoms, 686 k-points): from 2 s (bands at 60 k-points) to 8 s (bands at 348 k-points) on 4 vCPUs, summing to 16 s.", "Together these used 1.7 vCPU-minutes."]}}